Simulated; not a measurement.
{"formula": "BaIrPdGa2", "space_group": "P4/nmm", "property": "optical response and colour of a metal", "method": {"name": "r²SCAN", "program": "dft", "known_error": "In our tests on 21 metals, its reflectance near 633 nm missed the measured one by 4 percentage points in the median, but by 19 to 28 in copper, TiN and AuAl₂, and in an earlier test by 38 in VN."}, "notes": ["The spectrum is that of independent particles, without local fields or spin–orbit coupling. The free electrons' damping isn't calculated, but taken as 0.1 eV. The transitions between bands are smeared by 0.1 eV, and their lifetimes, which would smooth peaks and dips, are left out.", "A reflectance is a flat surface's at normal incidence, and the colour is that of its mirror reflection in daylight. They and ε are means over polarisations. The film is free-standing and has that mean ε, and the sunlight is AM1.5G. The sphere is far smaller than the wavelength, and a value for a range is a mean over photon energy.", "The lowest plasmon is taken as the first energy at which ε₁ rises through zero with an ε₂ under 2, or under 5 if that zero is sharp. The strongest peak of energy loss can lie far higher. Over 8 eV ε₁ often grazes zero, so the plasmon can be many eV wide, and another zero could have counted. Its energy hasn't been tested against measurement."], "values": {"unscreened_plasma_energy_of_free_electrons_eV": 4.14, "least_unscreened_plasma_energy_over_polarisations_eV": 3.09, "polarisation_of_plasmon_and_onset": "across c", "lowest_plasmon_eV": 11.57, "interband_onset_eV": null, "reflectance_percent": {"450 nm": 53, "550 nm": 56, "633 nm": 55, "650 nm": 56}, "permittivity_at_633_nm": {"ε1": -3.2, "ε2": 17}, "interband_ε2": {"0.5 eV": 56, "0.75 eV": 38, "1 eV": 30, "1.25 eV": 26, "1.5 eV": 25, "2 eV": 17, "3 eV": 9.9, "5 eV": 4.6}, "plasmonic_quality_−ε1/ε2_at_633_nm": 0.19, "colour_CIELAB": {"L*": 80, "a*": -2, "b*": 2, "C*": 3}, "sunlight_absorbed_by_an_opaque_piece_percent": 39, "daylight_through_a_10_nm_film_percent": 27, "width_of_hyperbolic_range_eV": 0.0, "absorption_of_a_small_sphere_in_water_um2_per_um3": {"400 to 700 nm": 20, "700 to 1350 nm": 6.0}, "mean_interband_ε2_from_800_to_2500_nm": 33}, "structure": {"origin_choice": 2, "cell": {"a": 4.511, "c": 10.118}, "sites": [["Ba", "2c", 0.25, 0.25, 0.246], ["Ir", "2c", 0.25, 0.25, 0.6212], ["Pd", "2a", 0.75, 0.25, 0], ["Ga", "2b", 0.75, 0.25, 0.5], ["Ga", "2c", 0.25, 0.25, 0.8757]], "relaxed_in": "r²SCAN", "starting_structure": "a calculated one from the Open Quantum Materials Database"}, "ground_state": {"method": "r²SCAN", "program": "dft", "energy_above_hull_meV_per_atom": 75, "magnetic_order": "none"}, "notes_on_the_results": {"notes": ["The free electrons' plasma energy is 4.14 eV (4.6 across c and 3.1 along c). The plasmon is given for light polarised across c, where the crystal conducts best. That polarisation's ε₁ first rises through zero at 5.45 eV, but with an ε₂ of 3.6 that is too damped to count as a plasmon. With such a loss a zero counts only if its width is under a fifth of its energy, and this one's width is more than that energy. The lowest zero that is sharp, or has little loss, is the plasmon at 11.57 eV.", "For light polarised across c, the ε₂ of the transitions between bands is already over 1 at 0.3 eV, the lowest energy that is looked at, so no onset is given. A clear window, in which it stays under 1 just above the plasmon, is looked for only where the plasmon lies under 5 eV.", "At 633 nm, depending on the polarisation, it reflects 53% across c and 58% along c, a contrast of 5 points.", "The absorption of a small sphere of it in water has no strong, clear peak between 0.5 and 5 eV, but rises to 84 μm² per μm³ by 5 eV. The sphere's plasmon needs ε₁ near −3.5 and a small ε₂.", "From 3.71 eV to 4.52 eV, ε₁ is negative for one polarisation and positive for another, and that is the widest of several such stretches. But to count as hyperbolic it has to be larger in size than ε₂ in both, and no such range is 0.05 eV wide. Within that stretch it comes nearest at 4.24 eV, where ε is −1.8 + 6.0i across c and 0.96 + 6.6i along c."]}, "run_times": {"this_property": ["r²SCAN single point with independent-particle optics (10 atoms, 294 k-points, 147-point k-mesh for the optics, 166 bands, k·p interpolation between the k-points): 1.9 min on 4 vCPUs (Intel Xeon)."]}}